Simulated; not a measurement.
{"series": "Ions by the loss of OMe from Hf(OMe)4L (L neutral), in the gas", "what_changes": "the ligand L", "about": "These values are gathered from the members' own records, and the series may have further members that aren't given here. A pair of members is compared in the methods that have both. The methods disagree on it if two put it in opposite orders, each by more than any stated margin, and it's otherwise too close to tell if one is within that margin. Signs are counted likewise. A percentage is null where the mean size is within the margin. Agreement between methods doesn't show that they're right.", "quantities": [{"quantity": "the threshold at 0 K of dissociative attachment, with the electron on what is lost, in eV"}, {"quantity": "the threshold at 0 K of dissociative ionisation, in eV", "methods_and_checks": ["A threshold is the least energy that an electron has to bring for the parts at rest, with no barrier or resonance calculated, and a negative one means that the step gives out energy. Single points in PySCF, in a triple-zeta basis with diffuse functions (quadruple zeta for CCSD(T)), on ωB97X-D3(BJ) structures, with a shared spin–orbit shift and, unless the value is vertical, zero-point energy. A member may never have been made. Each ion has the lowest form that any start reached. Other isomers weren't searched for, and may lie lower. The check that follows covers only the members that are marked as within it. On 16 measured thresholds of dissociative ionisation (of halomethanes, three hydrides and three carbonyls), ωB97M-V is off by a mean of 0.25 eV (2.1%), which passes the limit of 3% that was set beforehand, as do its trends."], "members": [{"member": "e⁻ + Hf(OMe)4(CO) → Hf(OMe)3(CO)⁺ + OCH3 + 2 e⁻ (L = CO, carbonyl)", "ωB97M-V": 10.02, "PBE0-D3(BJ)": 9.82, "r²SCAN-D4": 9.78, "B2GP-PLYP-D3(BJ)": 9.98}, {"member": "e⁻ + Hf(OMe)4(PH3) → Hf(OMe)3(PH3)⁺ + OCH3 + 2 e⁻ (L = PH3, phosphine)", "ωB97M-V": 9.49, "PBE0-D3(BJ)": 9.27, "r²SCAN-D4": 9.29, "B2GP-PLYP-D3(BJ)": 9.45}, {"member": "e⁻ + Hf(OMe)4(PMe3) → Hf(OMe)3(PMe3)⁺ + OCH3 + 2 e⁻ (L = PMe3, trimethylphosphine)", "ωB97M-V": 8.91, "PBE0-D3(BJ)": 8.66, "r²SCAN-D4": 8.69, "B2GP-PLYP-D3(BJ)": 8.9}, {"member": "e⁻ + Hf(OMe)4(AsH3) → Hf(OMe)3(AsH3)⁺ + OCH3 + 2 e⁻ (L = AsH3, arsine)", "ωB97M-V": 9.58, "PBE0-D3(BJ)": 9.38, "r²SCAN-D4": 9.41, "B2GP-PLYP-D3(BJ)": 9.56}, {"member": "e⁻ + Hf(OMe)4(NHMe2) → Hf(OMe)3(NHMe2)⁺ + OCH3 + 2 e⁻ (L = NHMe2, dimethylamine)", "ωB97M-V": 9.08, "PBE0-D3(BJ)": 8.86, "r²SCAN-D4": 8.9, "B2GP-PLYP-D3(BJ)": 9.07}, {"member": "e⁻ + Hf(OMe)4(NMe3) → Hf(OMe)3(NMe3)⁺ + OCH3 + 2 e⁻ (L = NMe3, trimethylamine)", "ωB97M-V": 9.0, "PBE0-D3(BJ)": 8.77, "r²SCAN-D4": 8.81, "B2GP-PLYP-D3(BJ)": 8.98}, {"member": "e⁻ + Hf(OMe)4(py) → Hf(OMe)3(py)⁺ + OCH3 + 2 e⁻ (L = py, pyridine)", "ωB97M-V": 8.85, "PBE0-D3(BJ)": 8.64, "r²SCAN-D4": 8.68, "B2GP-PLYP-D3(BJ)": 8.85}, {"member": "e⁻ + Hf(OMe)4(NCMe) → Hf(OMe)3(NCMe)⁺ + OCH3 + 2 e⁻ (L = NCMe, acetonitrile)", "ωB97M-V": 8.84, "PBE0-D3(BJ)": 8.64, "r²SCAN-D4": 8.66, "B2GP-PLYP-D3(BJ)": 8.86}, {"member": "e⁻ + Hf(OMe)4(OH2) → Hf(OMe)3(OH2)⁺ + OCH3 + 2 e⁻ (L = OH2, aqua)", "ωB97M-V": 9.54, "PBE0-D3(BJ)": 9.36, "r²SCAN-D4": 9.4, "B2GP-PLYP-D3(BJ)": 9.55}, {"member": "e⁻ + Hf(OMe)4(OMe2) → Hf(OMe)3(OMe2)⁺ + OCH3 + 2 e⁻ (L = OMe2, dimethyl ether)", "ωB97M-V": 9.17, "PBE0-D3(BJ)": 8.97, "r²SCAN-D4": 9.01, "B2GP-PLYP-D3(BJ)": 9.16}, {"member": "e⁻ + Hf(OMe)4(thf) → Hf(OMe)3(thf)⁺ + OCH3 + 2 e⁻ (L = thf, tetrahydrofuran)", "ωB97M-V": 8.96, "PBE0-D3(BJ)": 8.74, "r²SCAN-D4": 8.79, "B2GP-PLYP-D3(BJ)": 8.94}, {"member": "e⁻ + Hf(OMe)4(SMe2) → Hf(OMe)3(SMe2)⁺ + OCH3 + 2 e⁻ (L = SMe2, dimethyl sulfide)", "ωB97M-V": 9.25, "PBE0-D3(BJ)": 9.02, "r²SCAN-D4": 9.05, "B2GP-PLYP-D3(BJ)": 9.24}], "agreement": {"margin": 0.05, "all methods": {"on_each_member's_sign": {"agree": 12, "disagree": 0}, "on_each_pair's_order": {"agree": 58, "disagree": 0, "too_close_to_tell": 8}}, "PBE0-D3(BJ) against ωB97M-V": {"on_each_member's_sign": {"agree": 12, "disagree": 0}, "on_each_pair's_order": {"agree": 58, "disagree": 0, "too_close_to_tell": 8}, "mean_difference": -0.213, "mean_absolute_difference_as_percent_of_the_mean_size": 2.3, "mean_absolute_difference_in_changes_between_members_as_percent_of_their_mean_size": 5.2}, "r²SCAN-D4 against ωB97M-V": {"on_each_member's_sign": {"agree": 12, "disagree": 0}, "on_each_pair's_order": {"agree": 58, "disagree": 0, "too_close_to_tell": 8}, "mean_difference": -0.185, "mean_absolute_difference_as_percent_of_the_mean_size": 2.0, "mean_absolute_difference_in_changes_between_members_as_percent_of_their_mean_size": 7.5}, "B2GP-PLYP-D3(BJ) against ωB97M-V": {"on_each_member's_sign": {"agree": 12, "disagree": 0}, "on_each_pair's_order": {"agree": 59, "disagree": 0, "too_close_to_tell": 7}, "mean_difference": -0.0125, "mean_absolute_difference_as_percent_of_the_mean_size": 0.2}}}, {"quantity": "the threshold at 0 K of dissociative attachment, with the electron on what remains, in eV"}]}